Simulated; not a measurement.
{"material": "amorphous Al₀.₉Sn₀.₁O₀.₉₄N₀.₄ on GaN", "family": "amorphous insulators on GaN and silicon carbide", "design": {"channel": "GaN", "host": "Al", "guest": "Sn", "share": 0.1, "nitrogen": 0.3}, "what": "one cell of amorphous Al₀.₉Sn₀.₁O₀.₉₄N₀.₄", "formula": "Al47Sn5N21O49", "method": "Quenched from the melt with the learned potential PET-MAD, which also gave the vibrations, and relaxed with its cell in r²SCAN (our DFT code). The gap with vibrations is from one snapshot, so its difference from the gap at rest is noisy. A gap is at Γ. It passes over one filled level for every 20 anions, and up to as many empty ones that are spread over fewer than ten atoms. The optical permittivity is from r²SCAN in VASP.", "check_against_measurements": {"summary": "Barriers for holes were compared with 18 photoemission values from three groups, mostly of simple oxides on GaN. A change of insulator within one group's values was 0.63 eV off, against 1.03 eV for predicting no change, but among the metal oxides alone it was hardly better than predicting no change. Barriers for electrons failed the same check (1.6 eV off, no better than no change), and oxynitrides, the interface's own dipole and the other properties are unchecked.", "properties": {"barrier for holes": {"bar": "missed, with an error in a change of 0.63 eV, where 0.5 was allowed and predicting no change gives 1.03", "least_change_taken_as_resolved": "0.65 eV"}}, "failed": {"barrier for electrons": "an error in a change of 1.63 eV, against a bar of 0.50 and 1.60 for predicting no change"}}, "known_limit": "Against 12 measured cases on GaN and SiC, ten of this method's conduction edges were within about 0.8 eV, as often high as low. MgO's was about 3 eV too low, and that of an oxide of Al and Ti 1.5 eV too high. So a change in the barrier for electrons between insulators was no better than predicting none.", "caveats": ["By our own rule, a cell is partly crystallised if its cations' strongest Bragg peak is over half a perfect crystal's. Glassy ones have 0.15 to 0.4 of it, and some lie between.", "The hybrid's gaps of these glasses can miss those of real films by about 2 eV either way. Silica's is 9.9 eV against a measured 8.9 (Afanas'ev and Stesmans, 2000), and MgO's barriers on GaN are 2.3 eV for holes and 0.1 for electrons, against a measured 1.2 and 2.8 (Supardan and colleagues, 2019)."], "quench_ps": 13.8, "partly_crystallised": false, "gap_ev": {"r2scan": 3.058, "hse06": 3.166, "dielectric_dependent_pbe0": 4.363, "dielectric_dependent_pbe0_with_vibrations": 4.147}, "cations": {"Al": {"anions_around": 4.213, "median_bond_angstrom": 1.832}, "Sn": {"anions_around": 5.0, "median_bond_angstrom": 2.096}}, "largest_force_left_ev_angstrom": 0.02, "structure_from_learned_potential": {"lattice_angstrom": [[11.41, 0.0, 0.0], [0.0, 11.41, 0.0], [0.0, 0.0, 11.41]], "sites_fractional": [["Sn", 0.5039, 0.5437, 0.4623], ["O", 0.1883, 0.4737, 0.0578], ["N", 0.7788, 0.8812, 0.1925], ["O", 0.2192, 0.6794, 0.1749], ["Al", 0.3027, 0.5406, 0.9755], ["O", 0.3169, 0.551, 0.8149], ["O", 0.4032, 0.1918, 0.3148], ["Al", 0.5608, 0.979, 0.031], ["Al", 0.5157, 0.1683, 0.2031], ["Al", 0.7712, 0.0691, 0.5349], ["O", 0.2236, 0.1367, 0.4948], ["O", 0.4714, 0.0205, 0.9098], ["O", 0.0599, 0.9054, 0.4729], ["Al", 0.5143, 0.0618, 0.5439], ["O", 0.2881, 0.9131, 0.0737], ["Al", 0.1253, 0.5566, 0.1766], ["N", 0.3814, 0.6837, 0.9881], ["Al", 0.9459, 0.9385, 0.1259], ["N", 0.4391, 0.7813, 0.2259], ["Al", 0.0203, 0.7785, 0.9118], ["O", 0.1465, 0.7208, 0.9593], ["N", 0.4578, 0.037, 0.1406], ["O", 0.7558, 0.8034, 0.8006], ["Al", 0.7359, 0.1267, 0.9035], ["O", 0.2385, 0.9753, 0.2932], ["N", 0.6737, 0.1683, 0.2637], ["Al", 0.624, 0.5435, 0.6906], ["O", 0.9052, 0.8223, 0.0089], ["O", 0.9, 0.5552, 0.57], ["N", 0.5381, 0.2254, 0.5326], ["Al", 0.273, 0.4483, 0.3527], ["Al", 0.3386, 0.0547, 0.013], ["O", 0.6532, 0.6043, 0.5361], ["O", 0.4595, 0.5043, 0.6304], ["Al", 0.9427, 0.39, 0.0525], ["Al", 0.0498, 0.146, 0.147], ["O", 0.9597, 0.667, 0.8175], ["N", 0.2549, 0.0358, 0.8591], ["Al", 0.6873, 0.5088, 0.05], ["O", 0.4088, 0.9981, 0.4506], ["Al", 0.5648, 0.268, 0.6896], ["Sn", 0.2903, 0.2122, 0.8336], ["N", 0.3442, 0.5862, 0.4039], ["Sn", 0.7748, 0.3679, 0.8173], ["Al", 0.5034, 0.3404, 0.9501], ["N", 0.8915, 0.0169, 0.6262], ["Al", 0.3506, 0.4315, 0.723], ["O", 0.6572, 0.392, 0.6734], ["Al", 0.6007, 0.7959, 0.8394], ["O", 0.1764, 0.2003, 0.2347], ["Al", 0.3004, 0.013, 0.5578], ["Al", 0.0969, 0.0284, 0.8936], ["O", 0.141, 0.5285, 0.3373], ["O", 0.9625, 0.4129, 0.8992], ["O", 0.6775, 0.0796, 0.034], ["N", 0.0671, 0.0173, 0.0483], ["Al", 0.9183, 0.1329, 0.7308], ["Al", 0.4105, 0.6781, 0.8299], ["O", 0.8194, 0.9904, 0.4091], ["O", 0.9812, 0.5099, 0.1607], ["O", 0.4143, 0.4463, 0.0151], ["N", 0.1295, 0.6651, 0.5982], ["O", 0.0598, 0.3314, 0.4953], ["O", 0.8132, 0.6316, 0.2914], ["Al", 0.383, 0.9668, 0.7893], ["Al", 0.8544, 0.7838, 0.2938], ["O", 0.322, 0.3972, 0.2186], ["N", 0.9115, 0.0905, 0.1963], ["O", 0.4087, 0.0595, 0.666], ["Al", 0.1218, 0.8794, 0.335], ["Al", 0.1148, 0.8268, 0.6011], ["O", 0.3004, 0.3527, 0.4724], ["Al", 0.1874, 0.6331, 0.4588], ["Al", 0.5028, 0.7131, 0.0944], ["Al", 0.7155, 0.2509, 0.1108], ["N", 0.6035, 0.8212, 0.0028], ["O", 0.0257, 0.9055, 0.8223], ["O", 0.8439, 0.7661, 0.4485], ["N", 0.301, 0.2193, 0.0115], ["Sn", 0.6787, 0.2957, 0.3934], ["O", 0.9503, 0.805, 0.6414], ["O", 0.7624, 0.6405, 0.001], ["Al", 0.8517, 0.4883, 0.2496], ["Al", 0.0425, 0.3214, 0.7984], ["O", 0.2353, 0.9069, 0.6412], ["Al", 0.2174, 0.3132, 0.1129], ["Al", 0.1854, 0.2789, 0.5553], ["O", 0.2128, 0.7656, 0.3823], ["N", 0.5526, 0.2926, 0.1018], ["O", 0.766, 0.547, 0.7665], ["Al", 0.878, 0.9097, 0.7516], ["O", 0.8023, 0.2525, 0.9661], ["N", 0.7885, 0.4049, 0.1278], ["N", 0.8046, 0.4328, 0.3989], ["O", 0.8399, 0.0408, 0.8385], ["N", 0.2015, 0.3302, 0.7167], ["O", 0.6643, 0.2025, 0.7906], ["O", 0.4498, 0.8255, 0.7839], ["N", 0.906, 0.2987, 0.7064], ["Al", 0.9082, 0.8986, 0.5092], ["Al", 0.7805, 0.0351, 0.2639], ["Al", 0.9844, 0.6502, 0.6594], ["Al", 0.8106, 0.6607, 0.8534], ["N", 0.527, 0.4048, 0.3499], ["O", 0.6383, 0.4284, 0.9229], ["O", 0.5618, 0.6465, 0.7943], ["O", 0.0472, 0.162, 0.8185], ["N", 0.4417, 0.3116, 0.7938], ["O", 0.6448, 0.0037, 0.5818], ["O", 0.7923, 0.2191, 0.5053], ["Al", 0.4758, 0.4259, 0.1667], ["Al", 0.7987, 0.6084, 0.4575], ["O", 0.5663, 0.5657, 0.134], ["Sn", 0.8997, 0.3669, 0.5385], ["Al", 0.3242, 0.7037, 0.2921], ["Al", 0.4368, 0.2872, 0.4295], ["Al", 0.263, 0.1231, 0.3363], ["Al", 0.2576, 0.7673, 0.0473], ["Al", 0.7564, 0.7971, 0.0584], ["Al", 0.3725, 0.9254, 0.2117], ["O", 0.0017, 0.837, 0.2476], ["O", 0.0553, 0.2891, 0.0836]]}, "structure_after_r2scan": {"lattice_angstrom": [[11.439, -0.106, 0.191], [-0.106, 11.382, 0.083], [0.191, 0.083, 11.316]], "sites_fractional": [["Sn", 0.503, 0.5443, 0.4592], ["O", 0.1922, 0.4718, 0.0614], ["N", 0.7768, 0.8855, 0.1932], ["O", 0.2218, 0.6764, 0.1753], ["Al", 0.3103, 0.5358, 0.9783], ["O", 0.3194, 0.549, 0.8167], ["O", 0.3957, 0.1923, 0.3147], ["Al", 0.5579, 0.9784, 0.031], ["Al", 0.516, 0.1685, 0.2039], ["Al", 0.7778, 0.0695, 0.5347], ["O", 0.2265, 0.1344, 0.4963], ["O", 0.471, 0.0181, 0.9097], ["O", 0.0635, 0.9054, 0.4729], ["Al", 0.52, 0.0595, 0.5422], ["O", 0.29, 0.9085, 0.0805], ["Al", 0.1288, 0.5533, 0.1811], ["N", 0.383, 0.6822, 0.988], ["Al", 0.9325, 0.9476, 0.1175], ["N", 0.4424, 0.7805, 0.2284], ["Al", 0.0185, 0.7795, 0.9131], ["O", 0.1458, 0.7287, 0.9582], ["N", 0.4557, 0.0386, 0.141], ["O", 0.7554, 0.8038, 0.7993], ["Al", 0.7323, 0.1275, 0.8999], ["O", 0.2406, 0.978, 0.2979], ["N", 0.6627, 0.162, 0.2756], ["Al", 0.6256, 0.5443, 0.6871], ["O", 0.9005, 0.8236, 0.0088], ["O", 0.9027, 0.5545, 0.5652], ["N", 0.539, 0.2257, 0.5313], ["Al", 0.2709, 0.4465, 0.3579], ["Al", 0.3364, 0.0516, 0.0174], ["O", 0.653, 0.6048, 0.5304], ["O", 0.4633, 0.5038, 0.6303], ["Al", 0.9487, 0.3995, 0.0482], ["Al", 0.0324, 0.1528, 0.1388], ["O", 0.9563, 0.6685, 0.8218], ["N", 0.255, 0.0347, 0.863], ["Al", 0.6857, 0.4989, 0.0533], ["O", 0.4195, 0.9904, 0.4514], ["Al", 0.5655, 0.268, 0.6885], ["Sn", 0.2916, 0.2112, 0.8375], ["N", 0.3419, 0.5855, 0.4073], ["Sn", 0.776, 0.3694, 0.8136], ["Al", 0.5066, 0.3354, 0.9535], ["N", 0.8963, 0.0182, 0.6241], ["Al", 0.3521, 0.43, 0.7242], ["O", 0.6606, 0.393, 0.6702], ["Al", 0.6005, 0.7976, 0.8382], ["O", 0.1602, 0.2022, 0.2361], ["Al", 0.3054, 0.0099, 0.5547], ["Al", 0.0951, 0.0292, 0.8977], ["O", 0.1395, 0.5247, 0.3428], ["O", 0.9672, 0.4195, 0.893], ["O", 0.6755, 0.0777, 0.0334], ["N", 0.0618, 0.0221, 0.0522], ["Al", 0.9201, 0.1329, 0.7303], ["Al", 0.4115, 0.678, 0.8271], ["O", 0.8281, 0.9922, 0.4074], ["O", 0.9847, 0.5148, 0.1594], ["O", 0.4182, 0.4422, 0.0172], ["N", 0.1281, 0.6646, 0.6039], ["O", 0.064, 0.3255, 0.4963], ["O", 0.816, 0.635, 0.2893], ["Al", 0.3835, 0.9674, 0.7904], ["Al", 0.8538, 0.7898, 0.2945], ["O", 0.3197, 0.3955, 0.2226], ["N", 0.8778, 0.12, 0.1724], ["O", 0.4101, 0.0593, 0.6641], ["Al", 0.1212, 0.8792, 0.3315], ["Al", 0.1148, 0.8261, 0.6021], ["O", 0.3027, 0.3521, 0.478], ["Al", 0.1843, 0.631, 0.4627], ["Al", 0.5023, 0.7101, 0.0945], ["Al", 0.7429, 0.2301, 0.1174], ["N", 0.603, 0.8212, 0.0031], ["O", 0.0245, 0.9082, 0.8225], ["O", 0.8446, 0.767, 0.4502], ["N", 0.303, 0.2167, 0.016], ["Sn", 0.6769, 0.2952, 0.3954], ["O", 0.9494, 0.8041, 0.6426], ["O", 0.7579, 0.6383, 0.0041], ["Al", 0.8515, 0.4907, 0.2461], ["Al", 0.0443, 0.3225, 0.7969], ["O", 0.2358, 0.9047, 0.6413], ["Al", 0.2157, 0.3114, 0.1146], ["Al", 0.1865, 0.2747, 0.56], ["O", 0.207, 0.762, 0.3786], ["N", 0.56, 0.2933, 0.1044], ["O", 0.7674, 0.5508, 0.7616], ["Al", 0.8795, 0.9099, 0.7524], ["O", 0.8036, 0.2526, 0.9551], ["N", 0.7949, 0.4021, 0.1256], ["N", 0.8056, 0.4335, 0.398], ["O", 0.8363, 0.0397, 0.8371], ["N", 0.2043, 0.3298, 0.7194], ["O", 0.6617, 0.2008, 0.7872], ["O", 0.451, 0.8269, 0.7825], ["N", 0.9088, 0.2996, 0.7043], ["Al", 0.9116, 0.8985, 0.5098], ["Al", 0.7739, 0.0378, 0.2676], ["Al", 0.9802, 0.6481, 0.6623], ["Al", 0.8063, 0.6612, 0.8549], ["N", 0.5269, 0.4042, 0.3499], ["O", 0.6402, 0.4286, 0.9201], ["O", 0.563, 0.6487, 0.7903], ["O", 0.0472, 0.1619, 0.8161], ["N", 0.443, 0.312, 0.7952], ["O", 0.6488, 0.0048, 0.5826], ["O", 0.7943, 0.2201, 0.504], ["Al", 0.4761, 0.4206, 0.1701], ["Al", 0.8009, 0.6081, 0.4556], ["O", 0.5645, 0.5629, 0.1365], ["Sn", 0.9028, 0.3665, 0.5333], ["Al", 0.3234, 0.7011, 0.2924], ["Al", 0.4351, 0.2837, 0.4299], ["Al", 0.252, 0.1287, 0.3323], ["Al", 0.2576, 0.7658, 0.0453], ["Al", 0.7522, 0.7955, 0.0612], ["Al", 0.3745, 0.9242, 0.2177], ["O", 0.9975, 0.8509, 0.2472], ["O", 0.056, 0.2944, 0.0746]]}, "run_times": ["r²SCAN and HSE06 on the channel's crystal in our DFT code (4 atoms): 11 s on 16 vCPUs (Intel Xeon).", "melt, quench and vibrations of the glass with PET-MAD, 6 runs (122 atoms): 2,709 to 3,276 s each on 4 vCPUs (AMD EPYC).", "r²SCAN relaxation of the glass in our DFT code, with no result: 1,036 s on 16 vCPUs (AMD EPYC).", "r²SCAN relaxation of the glass in our DFT code, 5 runs (122 atoms): 133 to 293 s each on 16 vCPUs (AMD EPYC, Intel Xeon).", "levels of the glass in our DFT code, once with HSE06 and twice with dielectric-dependent PBE0, 5 runs (122 atoms): 139 to 226 s each on 16 vCPUs (AMD EPYC).", "melt and quench of the insulator on the channel with PET-MAD, 10 runs (312 atoms): 953 to 3,172 s each on 16 vCPUs (AMD EPYC, Intel Xeon).", "r²SCAN relaxation of the stack in our DFT code, 10 runs (402 atoms): 308 to 864 s each on 16 vCPUs (AMD EPYC, Intel Xeon)."]}